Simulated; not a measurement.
{"formula": "Ga4GeSb2Te", "space_group": "I-42m", "property": "point defect", "of": {"defect": "N on Te's site"}, "method": {"name": "r²SCAN+rVV10 supercell at one k-point, searched from several starting structures in PBEsol, corrected for its size, and set against HSE06's band edges", "program": "VASP 6.6.1, with our DFT code for the band edges and the permittivity, and pydefect 0.10.1 for the correction", "known_error": "Twenty-four acceptors' levels were 0.26 eV from measured ones on average, and mostly too deep; formation energies were 0.5 eV off for Schottky and Frenkel pairs, nearly all in halides, and a like calculation of neutral oxygen vacancies was 0.8 eV off."}, "notes": ["Charges from +1 to −1 were calculated, in a supercell of 48 atoms whose images lie 11.3 Å apart. There, at one mean-value k-point, away from Γ, VASP relaxed nine defect structures with PBEsol, and then, with r²SCAN+rVV10, the best at each charge that the defect held. A relaxation stops, often at its first step in the second functional, once it is predicted to gain under 4 meV more in the first or 8 meV in the second, and that gain is counted. One that runs out of steps may have up to 50 meV left. The size correction (after Kumagai and Oba) uses a static permittivity of 16.1 to 16.5 by axis.", "N₂ is taken as no richer than at 1000 K and 1 bar, and all else is at 0 K.", "Only the nearest neighbours are listed, so longer bonds may be left out.", "The remaining notes are on the crystal's structure and ground state.", "The ground state's two gaps alone don't show whether spin–orbit coupling has inverted the bands.", "Without spin–orbit coupling, a narrow gap in r²SCAN+rVV10 of a compound of Sb, Te, Hg or Tl can be too wide as well as too narrow.", "With spin–orbit coupling a gap in r²SCAN+rVV10 is usually too narrow, unless the bands are inverted, so it needn't be nearer the real one than the gap without."], "caution": "Some of these results are doubtful; see the notes after them.", "structure": {"cell": {"a": 6.022, "c": 12.047}, "sites": [["Ga", "8i", 0.228, 0.228, 0.1223], ["Ge", "2a", 0, 0, 0], ["Sb", "4d", 0, 0.5, 0.25], ["Te", "2b", 0, 0, 0.5]], "relaxed_in": "r²SCAN+rVV10", "starting_structure": "a calculated one, made by putting other elements into a structure from the Materials Project or the Crystallography Open Database and relaxing it with the learned potential PET-OMat"}, "values": {"host_band_gap_eV": 0.91, "stable_charges": [0, -1], "transition_levels": [{"charges": "0/-1", "above_valence_band_eV": 0.01, "below_conduction_band_eV": 0.9, "kind": "shallow acceptor"}], "formation_energy_with_fermi_level_at_valence_band_top_eV": {"0": 2.76, "-1": 2.77}, "formation_energy_with_fermi_level_in_mid_gap_eV": 2.32, "growth_for_these_energies": {"favours_the_defect": "most", "chemical_potentials_from_elements_at_0_K_eV": {"N": -1.43, "Te": -0.9}, "in_equilibrium_with": ["the phases into which the crystal would decompose, in its place", "elemental Ga", "elemental Ge", "solid Ga₂GeTe from Alexandria", "solid GaN from the Materials Project"]}}, "ground_state": {"method": "r²SCAN+rVV10", "program": "our DFT code", "energy_above_hull_meV_per_atom": 5, "magnetic_order": "none"}, "notes_on_the_results": {"notes": ["Aligned by the mean electrostatic potential, HSE06's valence-band top lies 0.13 eV below r²SCAN+rVV10's, and its conduction-band bottom 0.23 eV above r²SCAN+rVV10's, whose gap is 0.55 eV with the supercell's settings. These values leave out spin–orbit coupling, which narrows the ground state's gap by 0.19 eV. Unless it is said below, a deep level stays put while those edges move, so its depth changes by that edge's shift.", "The level (0/−1) is shallow: no deeper state of its hole was found by a search that began in PBEsol, and a hydrogen-like model with a calculated band mass of 0.26 free-electron masses binds it by roughly 0.013 eV.", "At a charge of −1, it has 4 Ga at 2.10 Å, where Te had 4 Ga at 2.75 Å.", "These energies put the crystal 5 meV per atom above its competing phases of other formulas, which is within the functional's error, so it is taken as level with them, which narrows the chemical potentials' range or fixes them.", "With the Fermi level at the valence-band top, the formation energy is 6.56 eV at a charge of +1. By these runs that charge is never stable, and in a larger cell the defect may not keep it."]}, "run_times": {"this_property": ["Our DFT code, r²SCAN single point, 2 runs (8 atoms): 8 s (75 k-points) and 9 s (200 k-points) on 4 vCPUs (Intel Xeon).", "Our DFT code, r²SCAN single point with band energies, 3 runs (8 atoms, 5×5×5 k-mesh): from 9 s (bands at 4 k-points) to 20 s (bands at 70 k-points) on 4 vCPUs (Intel Xeon), summing to 39 s.", "Our DFT code, HSE06 single point with band energies (8 atoms, 75 k-points, bands at 1 k-point): 53 s on 16 vCPUs (AMD EPYC).", "Our DFT code, r²SCAN DFPT Γ-point phonons, permittivity and Born charges with their ground state (8 atoms, 200 k-points, further k-points of its own for the field's response): 2.4 min on 16 vCPUs (Intel Xeon).", "pydefect, finite-size charge corrections, 8 runs: 2 to 3 s each on 4 vCPUs (AMD EPYC), summing to 19 s.", "Its runs, timed or not, include those on the perfect crystal, and any on an element, but not those behind its hull of competing phases."]}}